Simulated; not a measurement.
{"formula": "BiCuW2O8", "space_group": "P-1", "property": "lattice thermal conductivity", "of": {"temperature_K": 300}, "method": {"name": "harmonic phonons by finite displacements in r²SCAN", "program": "Our DFT code for the forces and phonopy 4.13 for the interpolation, with our own scripts for the force constants and sums", "known_error": "In our tests of r²SCAN, 11 of 136 crystals with a measured structure had an imaginary mode, and in 7 crystals whose lowest mode was at 20i to 73i cm⁻¹, VASP's lay within 9 cm⁻¹ of it."}, "notes": ["Wavevectors q are in the reciprocal axes of the conventional cell.", "The vibrations are calculated without spin–orbit coupling, which can shift them with such heavy atoms.", "The remaining notes are on the crystal's structure and ground state.", "A measured crystal that otherwise matches it is reported with a distortion to a lower symmetry, which the calculated one lacks.", "r²SCAN binds monovalent Cu in oxides too weakly against divalent Cu and the metal, by about 0.1 eV for each Cu atom in our test against measurement. So it makes Cu₂O unstable against CuO and Cu, though the real one is stable.", "r²SCAN puts Cu's and Ag's filled d levels too high, so such a compound's gap is typically 0.8 to 1.5 eV too narrow, and can close.", "With spin–orbit coupling a gap in r²SCAN is usually too narrow, so it needn't be nearer the real one than the gap without."], "caution": "Some of these results are doubtful; see the notes after them.", "structure": {"cell": {"a": 5.01, "b": 6.052, "c": 6.161, "alpha": 109.45, "beta": 92.08, "gamma": 112.49}, "sites": [["Bi", "1a", 0, 0, 0], ["Cu", "1f", 0.5, 0, 0.5], ["W", "2i", 0.2443, 0.4767, 0.6667], ["O", "2i", 0.003, 0.254, 0.7759], ["O", "2i", 0.032, 0.6899, 0.6623], ["O", "2i", 0.4608, 0.2968, 0.5227], ["O", "2i", 0.4965, 0.7255, 0.9244]], "relaxed_in": "r²SCAN", "starting_structure": "a measured one from the Crystallography Open Database"}, "values": {"conductivity_W_per_m_K": null}, "ground_state": {"method": "r²SCAN", "program": "our DFT code", "energy_above_hull_meV_per_atom": 28, "magnetic_order": "none"}, "notes_on_the_results": {"notes": ["No conductivity was calculated, since the Boltzmann equation needs every phonon to be real.", "There are imaginary modes at 3 of the 8 wavevectors that were calculated. The lowest calculated mode is 24i cm⁻¹ at q = (1/2, 0, 1/2). It has 37% of its kinetic energy on W, 29% on O and 25% on Bi. O moves furthest. So the crystal would probably distort at 0 K, unless zero-point motion prevents it. Heat can make such a structure stable, which harmonic phonons can't show.", "The remaining notes are on the crystal's structure and ground state.", "The crystal's relaxation began in space group P1 with 12 atoms in the primitive cell, and ended within 0.03 Å of the higher symmetry of space group P-1."]}, "run_times": {"this_property": ["Our DFT code, r²SCAN single point, 178 runs: from 11 s (12 atoms, 192 k-points) to 41 s (24 atoms, 96 k-points) on 16 vCPUs (AMD EPYC), summing to 74 min.", "Our DFT code, r²SCAN DFPT permittivity and Born charges with their ground state (12 atoms, 150 k-points, further k-points of its own for the field's response): 38 s on 16 vCPUs (AMD EPYC).", "phonopy, phonon spectrum and thermal properties from given force constants (12 atoms): 6 s on 4 vCPUs (AMD EPYC).", "phonopy, phonon density of states from given force constants (12 atoms): 3 s on 4 vCPUs (AMD EPYC).", "Together these used 20 vCPU-hours."]}}